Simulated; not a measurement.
{"formula": "RhGa3", "space_group": "P4_2/mnm", "property": "surface energy and work function", "of": {"face": "(1 1 1)", "termination": "half a plane of Ga, with Ga at 0.14 Å beneath it as cut"}, "method": {"name": "r²SCAN on a slab", "program": "dft", "known_error": "In our r²SCAN tests, work functions were 0.2 eV too low on average and up to 0.7 (37 faces of 16 crystals), and five elements' mean surface energies within 21% of measurement; compounds' are untested."}, "notes": ["The surface stress is rough: in our test on one face of a metal, it went from 0.8 to 1.9 N/m with the mesh and the thickness.", "The cut leaves half of one plane on each side, and a face that ends in a whole plane can have very different values.", "The cut breaks 19.0 Ga–Ga (2.62 to 2.99 Å), 13.6 Rh–Ga (2.44 to 2.57 Å) and 1.4 Rh–Rh (2.93 Å) bonds per nm², for the two new faces together.", "The slab is bare and stoichiometric. A learned potential (PET-OMat) chose its cut and starting positions, from which r²SCAN relaxed it. A reconstruction may have been missed, and no other thickness was tried."], "caution": "Some of these results are doubtful; see the notes after them.", "values": {"surface_energy_J_per_m2": 0.91, "work_function_eV": 4.53, "tensile_surface_stress_averaged_over_directions_N_per_m": 2.2, "outer_atoms_move_out_from_slab_middle_A": {"Ga": -0.41}}, "structure": {"cell": {"a": 6.482, "c": 6.58}, "sites": [["Rh", "4f", 0.1597, 0.1597, 0], ["Ga", "4c", 0, 0.5, 0], ["Ga", "8j", 0.357, 0.357, 0.2489]], "relaxed_in": "r²SCAN", "starting_structure": "a calculated one from the Materials Project", "slab": {"atoms": 48, "thickness_A": 11.3, "surface_cell": {"a": 9.17, "b": 9.24, "gamma": 60.2}}}, "ground_state": {"method": "r²SCAN", "program": "dft", "energy_above_hull_meV_per_atom": 16, "magnetic_order": "none"}, "notes_on_the_results": {"notes": ["Relaxing forms new Ga–Ga bonds of 2.59 Å in place of severed ones.", "It moves Ga atoms by up to 2.4 Å, so the values are of a face that has rearranged, and may no longer end as it was cut.", "Another cut of this face gives 0.91 J/m², as the mean of its two sides.", "The remaining notes are on the crystal's structure and ground state.", "Another structure of this formula, in space group Cmcm, lies 16 meV per atom below the crystal."]}, "run_times": {"this_property": ["The learned potential PET-OMat, first guess at the structure, which DFT may not use (16 atoms): 10 s on 4 vCPUs (AMD EPYC).", "The learned potential PET-OMat, screening and relaxations of candidate slabs, 3 runs (at most 112 atoms): from 92 s (1 face) to 9.7 min (13 faces) on 16 vCPUs, summing to 13 min.", "r²SCAN relaxation in a fixed cell, 4 runs (cell with vacuum): from 40 s (32 atoms, 36 k-points, 7 steps) to 3.8 min (64 atoms, 18 k-points, 8 steps) on 16 vCPUs, summing to 7.7 min.", "r²SCAN relaxation in a fixed cell (48 atoms, 16 k-points, cell with vacuum, 7 steps): 6 s on one H100 GPU.", "r²SCAN single point, 5 runs: from 55 s (16 atoms, 810 k-points) to 4.3 min (48 atoms, 36 k-points, cell with vacuum) on 4 vCPUs, summing to 13 min.", "r²SCAN single point, 4 runs: from 28 s (16 atoms, 810 k-points) to 83 s (64 atoms, 45 k-points, cell with vacuum) on 16 vCPUs, summing to 4.2 min.", "Together these used 7.5 vCPU-hours and 6 s of an H100.", "These runs were for 5 cuts of its faces together."]}}